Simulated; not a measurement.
{"formula": "Ca2NpMoO6", "space_group": "P2_1/c", "property": "Mössbauer parameters", "of": {"nucleus": "237Np"}, "method": {"name": "r²SCAN", "program": "dft", "known_error": "In our tests its isomer shifts missed 6 measured ones by 6 mm/s on average, of a range of 92."}, "notes": ["The parameters are for atoms at rest. They are calculated with harder PAW data than usual. Velocities are for the γ ray of 59.54 keV. They are calculated without the U, on the structure and in the magnetic order that r²SCAN+U gave. The coupling is eQVzz, for the ground level's tabulated quadrupole moment Q of +3886 mb (Stone, IAEA, INDC(NDS)-0833, 2021).", "The isomer shift is against NpAl₂, from the density at the nucleus by a straight line that is fitted to the measured shifts of 6 sites. So few sites, of which only one is in a metal, make the known error itself unsure. The one of Np(VI) was missed by 16 mm/s when it was left out of the fit. We haven't compared this nucleus's calculated couplings with measured ones.", "Spin–orbit coupling is left out, which can move the gradients at and beside Np. In our tests it moved some heavy elements' by next to nothing, and Bi's in Bi₂Se₃ by over half.", "The gradients are those of the magnetic state, whose order, uneven filling of the orbitals or slight distortion can give a site a gradient or an asymmetry that the structure's symmetry forbids.", "The remaining notes are on the crystal's structure and ground state.", "The ground state's moments on neptunium are the spins alone, without the orbital moments that spin–orbit coupling brings. The real moments on neptunium, and their order, may be quite different, or they may vanish.", "The gap in r²SCAN+U may be too narrow, but a U on Mo or W can also open a gap in a crystal that is really a metal.", "r²SCAN+U can choose the wrong magnetic order, or give one to a crystal that really has none."], "caution": "The crystal's structure or ground state is in some doubt; see the notes after the results.", "structure": {"cell": {"a": 5.607, "b": 5.847, "c": 9.805, "beta": 124.42}, "sites": [["Ca", "4e", 0.2659, 0.0558, 0.7503], ["Np", "2a", 0, 0, 0], ["Mo", "2d", 0.5, 0, 0.5], ["O", "4e", 0.136, 0.0519, 0.2529], ["O", "4e", 0.2558, 0.6967, 0.0612], ["O", "4e", 0.3685, 0.1991, 0.0609]], "relaxed_in": "r²SCAN+U (U = 1 eV on Np and 2.7 eV on Mo)", "starting_structure": "a calculated one from the Alexandria database"}, "values": {"sites": {"Np": {"isomer_shift_mm_per_s": -32, "quadrupole_coupling_mm_per_s": null}}}, "ground_state": {"method": "r²SCAN+U", "program": "dft", "energy_above_hull_meV_per_atom": 58, "magnetic_order": "ferromagnetic"}, "notes_on_the_results": {"notes": ["At Np the calculation gives a quadrupole coupling eQVzz of +22.41 mm/s, from Vzz = +11.5 at 53° to its shortest bond (to O) and η = 0.47, with Vzz in 10²¹ V/m².", "No quadrupole coupling is given as a value, since the f shell may be partly filled, and this calculation can't be relied on for which of its orbitals are filled.", "No hyperfine field is given, since at Np it usually comes mostly from the 5f electrons' orbital moment, which needs spin–orbit coupling.", "The remaining notes are on the crystal's structure and ground state.", "The electrons with a U may settle in several states, and this is the lowest that a search found in this cell."]}, "run_times": {"this_property": ["r²SCAN single point (20 atoms, 36 k-points, spin-polarised): 77 s on 4 vCPUs (Intel Xeon).", "r²SCAN single point (20 atoms, 150 k-points, spin-polarised): 73 s on 16 vCPUs (Intel Xeon).", "r²SCAN single point with electric field gradients (20 atoms, 150 k-points, spin-polarised, 800 eV cutoff): 1.7 min on 16 vCPUs (Intel Xeon).", "Together these used 52 vCPU-minutes."]}}